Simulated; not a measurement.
{"formula": "Ba2CuGa", "space_group": "P2_1/m", "property": "orbital make-up of the electronic states", "method": {"name": "r²SCAN, with Löwdin's projections of the states", "program": "our DFT code", "known_error": "In our tests on 61 crystals, our DFT code and VASP agreed within 0.05 eV on a centre and 1 point on a share nine times in ten, but another choice of orbitals often changes a share by 10 to 60% of itself, and typically moves a centre by 0.1 eV, or by 0.3 for an early metal's d and 0.7 for a metal's p."}, "notes": ["Our DFT code projects the states on free atoms' orbitals, made orthogonal by Löwdin's method, and our own script averages over energy, so counts and shares are approximate.", "A shell's centre is the mean energy of the middle 80% of its filled states, over all its element's atoms, and its marks are the means around their 10% and 90% points. Its count includes its share of the bonds, so a formally empty shell has one too.", "Energies are from the Fermi level, and states are counted down to −12 eV, or −17 for Ba 5p, Ga 4s and Ga 4p. A shell may have gaps between its marks, so its centre is a mean and needn't be a level. Weight in a distant band can pull a mark far out, and the centre too.", "Densities of states are of both spins, and are converged to about 5%, except beside narrow peaks and in dips. Those at the Fermi level are averaged over about 0.1 eV, so beside a steep edge they take in its tail.", "The rest of the states lies in shells that aren't named, such as most elements' outer s, or in no orbital, as between the atoms. Most metals' empty p shells aren't projected on, so their neighbours' counts and shares take in part of that weight.", "The empty d shell of Ba is projected on for the shares, and not for the counts.", "The d shell of Ba is wide enough to take in part of the neighbours' states, so its weight at the Fermi level can be too high.", "These states are calculated without spin–orbit coupling, which would split Ba 5p."], "caution": "The crystal's structure or ground state is in some doubt; see the notes after the results.", "values": {"filled_shells": {"Ba 5p": {"electrons_per_atom": 6.0, "centre_eV": -14.23, "lower_mark_eV": -14.6, "upper_mark_eV": -13.9}, "Cu 3d": {"electrons_per_atom": 9.8, "centre_eV": -2.82, "lower_mark_eV": -3.1, "upper_mark_eV": -2.6}, "Ga 4s": {"electrons_per_atom": 1.6, "centre_eV": -5.86, "lower_mark_eV": -6.6, "upper_mark_eV": -2.5}, "Ga 4p": {"electrons_per_atom": 3.4, "centre_eV": -1.27, "lower_mark_eV": -4.3, "upper_mark_eV": -0.2}}, "states_at_the_fermi_level_per_eV_per_atom": 0.58, "mean_states_per_eV_per_atom_in_ranges_from_the_fermi_level": {"−1.5 to 0 eV": 0.66, "−0.3 to 0 eV": 0.78, "0 to 0.3 eV": 0.59, "0 to 1.5 eV": 0.74}, "shares_at_the_fermi_level_percent": {"Ba 5d": 58, "Ga 4p": 26, "Cu 3d": 3, "Ga 4s": 1, "the rest": 11}, "states_at_the_fermi_level_per_eV_per_atom_of_its_element": {"Ba 5d": 0.67, "Cu 3d": 0.081, "Ga 4s": 0.024, "Ga 4p": 0.61}}, "structure": {"cell": {"a": 6.014, "b": 4.626, "c": 9.554, "beta": 98.2}, "sites": [["Ba", "2e", 0.2321, 0.25, 0.4369], ["Ba", "2e", 0.7254, 0.25, 0.9127], ["Cu", "2e", 0.1918, 0.25, 0.7717], ["Ga", "2e", 0.7047, 0.25, 0.2621]], "relaxed_in": "r²SCAN", "starting_structure": "a guess, made by putting other elements into a known structure and scaling its cell"}, "ground_state": {"method": "r²SCAN", "program": "our DFT code", "energy_above_hull_meV_per_atom": 26, "magnetic_order": "none"}, "notes_on_the_results": {"notes": ["Within 1.5 eV of the Fermi level the density of states, per eV and atom and averaged over about 0.1 eV, is highest (1.31) at the upper end of that range. Within 1.5 eV of the Fermi level it is lowest (0.12) at the lower end of that range.", "The remaining notes are on the crystal's structure and ground state.", "Another structure of this formula, one from Alexandria in space group Cm, lies 12 meV per atom below the crystal."]}, "run_times": {"this_property": ["Our DFT code, r²SCAN single point with density of states, 2 runs (8 atoms, 192 k-points, 1,078-point k-mesh for the density of states): 29 to 30 s each on 16 vCPUs (AMD EPYC).", "Of these, the runs added for the analysis of the shells (methods run: r²SCAN) used 7.7 vCPU-minutes.", "Of these, the runs added for the analysis of the Fermi level (methods run: r²SCAN) used 8.0 vCPU-minutes.", "A calculation may also rest on runs that weren't added for it."]}}